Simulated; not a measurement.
{"material": "amorphous SiO₂/largely crystalline HfO₂ with an oxide layer of 75% Mg and 25% B", "family": "dipole layers between amorphous silica and largely crystalline hafnia", "design": {"dopant": "Mg", "codopant": "B", "share": 25}, "added_cations_1e14_per_cm2": {"B": 1.81, "Mg": 5.44}, "method": "Learned potentials made this structure. NEP89 quenched the two films, and PET-MAD relaxed them, and then, with every mass set to 25 u, melted the middle of the stack at 5000 K, held it at 3200 K for 4.5 ps, cooled it to 1400 K in 9 ps and then to 100 K, and relaxed it. r²SCAN at 500 eV (PAW, Γ point, dipole correction) then relaxed it for up to 12 steps, towards 0.12 eV/Å. Atoms tagged 0 stayed where the potentials put them, and those tagged 2 moved as one body. The undoped stacks' and crystalline oxides' values were calculated beforehand in the DFT code, with the same PAW files. A threshold shift is the vacuum step of a blank, which is the same stack with a layer of HfO₂, less this stack's.", "check_against_measurements": "This method missed its check: for six elements, differences between mean shifts were 0.32 V off, where 0.25 was allowed and predicting no change gives 0.44. That supports a large change's direction, and not its size. The other quantities are unchecked.", "limits": "There is no silicon channel, gate metal or fixed charge, and the layer was put at the interface by hand. The potentials have no explicit long-range electrostatics. PET-MAD's energies favour large dipoles more than r²SCAN's do, so it probably exaggerates differences between layers. The slab's free faces can set its gap. The melt's height is fixed by an assumed volume for each oxide, which the added thickness mostly repeats.", "note": "This is one small glass. Its step scatters from glass to glass by 0.6 to 1.2 V, depending on the layer, so only the mean of many is a prediction. A state's shares are as the DFT code divides it among the atoms, and another division would give other shares.", "zero_of_the_shifts": "The blank only adds HfO₂ to HfO₂, which should shift nothing, yet its vacuum step lies 0.26 ± 0.05 V from that of the stack with no layer, for an unknown cause. So the zero of these shifts is unsure by about that much, and those from the blank were mostly more negative than the measured ones. This layer's mean shift is negative from the blank and positive from the stack with no layer, so the calculation doesn't show which way it moves a threshold.", "threshold_shift_of_all_cells_V": {"mean": -0.248, "standard_error": 0.075, "cells": 127, "mean_from_the_stack_with_no_layer": 0.017}, "r2SCAN": {"vacuum_step_hafnia_less_silica_eV": -1.239, "slab_gap_eV": 4.036, "highest_filled_state_shares": {"O": 0.94, "Si": 0.04, "Hf": 0.0, "Mg": 0.01, "B": 0.0}, "lowest_empty_state_shares": {"O": 0.5, "Si": 0.01, "Hf": 0.35, "Mg": 0.11, "B": 0.03}, "threshold_shift_V": -0.552, "largest_force_left_eV_per_angstrom": 0.078, "dopants": {"B": {"effective_coordination_number": 2.99, "oxygen_bond_angstrom": 1.373, "share_of_its_oxygens_on_Si": 0.67, "share_of_its_oxygens_on_Hf": 0.17}, "Mg": {"effective_coordination_number": 4.18, "oxygen_bond_angstrom": 2.052, "share_of_its_oxygens_on_Si": 0.27, "share_of_its_oxygens_on_Hf": 0.77}}, "Si_O_Si_bridges": 42, "oxygens_on_one_Si": 12, "O_O_bonds": 0}, "structure_from_the_learned_potentials": {"cell_angstrom": [10.5, 10.5, 28.0], "elements": "O O Si O Si O Si O O O O Si O Si O O Si O O O O O O Si O O O O Si O O O Si Si Si O O Si O O Si O Si O O Si Si O O Si O Si Si O Si Si O O O O O O O O O O O Si O O Si Si Hf O O Hf O Hf Hf O O O O O O Hf O Hf O O O O O Hf Hf O Hf Hf O O Hf Hf O O Hf Hf Hf O O Hf O Hf O O O O O O Hf Hf O O O Hf O Hf O O O O O O O O O O O O Hf O O O Hf Hf Mg Mg Mg O O B O Mg O Mg O O B O O O Mg", "tags": "11100011000100101010111111001111011110100100110001010000101110011011010122222211221222221121222212211121121121211122221212121121112111112112112111111111111111111", "positions_angstrom": [[8.103, 3.21, 10.27], [3.944, 5.393, 9.852], [0.828, 5.819, 10.372], [10.055, 2.446, 8.888], [4.059, 4.326, 5.938], [10.076, 6.903, 7.73], [4.945, 5.412, 11.117], [0.731, 0.269, 12.293], [9.13, 8.247, 5.851], [6.52, 6.773, 7.693], [8.006, 0.011, 5.783], [4.611, 8.296, 11.103], [5.602, 4.932, 5.872], [1.937, 6.441, 5.63], [1.126, 7.324, 9.696], [5.473, 0.71, 6.521], [8.48, 5.75, 13.758], [7.048, 4.171, 7.925], [10.076, 7.314, 11.634], [9.766, 10.467, 7.636], [9.485, 0.409, 10.147], [5.459, 8.233, 9.68], [4.198, 0.701, 10.184], [2.983, 1.4, 9.387], [5.702, 2.693, 9.658], [1.584, 5.726, 11.803], [3.003, 5.303, 5.092], [2.064, 6.485, 7.256], [0.326, 1.021, 10.868], [6.232, 3.806, 16.97], [1.511, 4.885, 9.207], [7.75, 6.375, 12.446], [3.913, 1.186, 6.365], [8.479, 7.492, 11.406], [6.824, 3.84, 9.507], [3.086, 8.653, 11.056], [7.966, 4.856, 15.026], [9.46, 9.825, 6.146], [6.38, 5.1, 10.406], [7.665, 1.368, 7.978], [1.809, 9.397, 5.888], [7.983, 7.55, 9.823], [6.841, 5.403, 6.87], [6.835, 9.361, 7.897], [8.055, 8.953, 11.979], [9.693, 3.414, 10.185], [6.793, 7.977, 8.752], [0.389, 10.054, 5.362], [3.007, 0.001, 5.655], [5.452, 1.538, 10.763], [3.948, 2.685, 5.646], [3.029, 4.431, 8.961], [1.074, 7.456, 8.091], [0.328, 6.162, 5.325], [9.141, 1.09, 8.652], [9.542, 6.713, 6.203], [6.75, 0.584, 10.905], [3.537, 4.511, 7.419], [3.018, 2.977, 9.671], [9.815, 10.429, 14.106], [9.894, 5.005, 10.31], [3.166, 1.264, 7.81], [1.465, 8.93, 7.45], [5.39, 9.292, 12.153], [4.901, 6.843, 11.799], [2.218, 7.992, 5.126], [0.004, 2.561, 11.336], [8.272, 0.401, 14.566], [8.254, 5.712, 6.09], [1.596, 0.768, 9.923], [6.946, 0.243, 7.027], [6.823, 9.978, 12.101], [9.814, 8.807, 22.47], [2.81, 2.31, 20.902], [8.059, 4.714, 22.897], [8.063, 0.9, 21.382], [9.808, 2.312, 20.899], [4.561, 0.9, 21.385], [0.745, 6.08, 13.586], [6.416, 1.27, 17.25], [2.81, 7.558, 20.885], [1.062, 9.952, 22.902], [5.982, 9.287, 17.814], [8.065, 9.956, 22.903], [9.812, 5.03, 21.082], [6.313, 8.809, 22.474], [6.311, 10.285, 21.093], [1.064, 6.146, 21.365], [0.006, 8.797, 16.906], [8.008, 1.206, 19.274], [4.559, 9.955, 22.908], [8.052, 3.693, 18.839], [9.817, 7.558, 20.882], [2.812, 3.563, 22.483], [6.311, 3.566, 22.478], [8.06, 2.27, 22.854], [2.735, 2.545, 18.83], [9.81, 3.564, 22.481], [9.813, 10.284, 21.087], [4.61, 6.721, 19.202], [4.516, 0.09, 17.331], [9.85, 3.392, 14.886], [4.563, 2.268, 22.858], [4.503, 1.138, 19.14], [6.494, 7.598, 18.776], [1.062, 0.899, 21.381], [9.8, 2.499, 18.682], [3.023, 9.197, 17.58], [1.062, 7.51, 22.841], [9.928, 7.568, 18.663], [1.062, 4.708, 22.899], [7.992, 5.063, 17.27], [2.563, 1.361, 17.113], [1.044, 6.328, 19.221], [6.312, 5.031, 21.077], [8.065, 7.516, 22.836], [6.307, 2.311, 20.898], [2.814, 5.028, 21.085], [2.709, 7.449, 18.713], [8.063, 6.149, 21.363], [4.422, 3.089, 14.296], [4.563, 4.712, 22.899], [8.102, 6.336, 19.209], [2.812, 8.807, 22.473], [1.08, 1.153, 19.305], [7.929, 10.404, 17.67], [1.058, 2.265, 22.855], [4.372, 3.694, 18.722], [4.557, 4.386, 12.303], [4.583, 0.782, 15.532], [6.314, 7.561, 20.884], [9.733, 6.164, 17.221], [1.088, 3.596, 18.458], [5.098, 2.088, 12.252], [9.544, 3.541, 16.818], [9.824, 0.857, 17.461], [4.566, 7.515, 22.836], [2.846, 6.054, 17.307], [6.248, 2.661, 18.721], [2.812, 10.283, 21.089], [0.947, 4.711, 15.123], [1.048, 8.854, 19.185], [4.562, 6.147, 21.364], [1.13, 10.227, 17.785], [4.705, 5.288, 17.542], [10.182, 8.566, 15.005], [1.39, 8.402, 11.81], [8.058, 9.842, 15.74], [8.267, 1.986, 14.887], [4.684, 3.203, 12.959], [1.253, 7.946, 13.824], [3.044, 1.875, 15.106], [6.415, 6.388, 17.214], [1.018, 5.181, 17.202], [7.122, 0.274, 13.471], [0.804, 1.789, 14.252], [0.324, 0.715, 13.551], [9.443, 6.901, 14.371], [8.28, 8.819, 18.792], [9.623, 4.647, 13.23], [5.988, 2.366, 15.5]]}, "structure_after_r2SCAN": {"cell_angstrom": [10.5, 10.5, 28.0], "elements": "O O Si O Si O Si O O O O Si O Si O O Si O O O O O O Si O O O O Si O O O Si Si Si O O Si O O Si O Si O O Si Si O O Si O Si Si O Si Si O O O O O O O O O O O Si O O Si Si Hf O O Hf O Hf Hf O O O O O O Hf O Hf O O O O O Hf Hf O Hf Hf O O Hf Hf O O Hf Hf Hf O O Hf O Hf O O O O O O Hf Hf O O O Hf O Hf O O O O O O O O O O O O Hf O O O Hf Hf Mg Mg Mg O O B O Mg O Mg O O B O O O Mg", "tags": "11100011000100101010111111001111011110100100110001010000101110011011010122222211221222221121222212211121121121211122221212121121112111112112112111111111111111111", "positions_angstrom": [[8.073, 3.231, 10.274], [3.869, 5.497, 9.787], [0.792, 5.834, 10.342], [10.055, 2.446, 8.888], [4.059, 4.326, 5.938], [10.076, 6.903, 7.73], [4.875, 5.454, 11.044], [0.811, 0.303, 12.207], [9.13, 8.247, 5.851], [6.52, 6.773, 7.693], [8.006, 0.011, 5.783], [4.61, 8.313, 11.105], [5.602, 4.932, 5.872], [1.937, 6.441, 5.63], [1.144, 7.336, 9.688], [5.473, 0.71, 6.521], [8.467, 5.773, 13.624], [7.048, 4.171, 7.925], [10.081, 7.301, 11.564], [9.766, 10.467, 7.636], [9.474, 0.418, 10.146], [5.487, 8.227, 9.704], [4.141, 0.751, 10.229], [2.969, 1.447, 9.374], [5.684, 2.69, 9.601], [1.579, 5.708, 11.749], [3.003, 5.303, 5.092], [2.064, 6.485, 7.256], [0.326, 1.062, 10.816], [6.213, 3.878, 16.76], [1.451, 4.888, 9.163], [7.722, 6.387, 12.32], [3.913, 1.186, 6.365], [8.488, 7.498, 11.329], [6.796, 3.848, 9.493], [3.098, 8.703, 11.025], [7.951, 4.863, 14.866], [9.46, 9.825, 6.146], [6.312, 5.118, 10.352], [7.665, 1.368, 7.978], [1.809, 9.397, 5.888], [8.022, 7.55, 9.752], [6.841, 5.403, 6.87], [6.835, 9.361, 7.897], [8.074, 8.963, 11.894], [9.664, 3.433, 10.168], [6.793, 7.977, 8.752], [0.389, 10.054, 5.362], [3.007, 0.001, 5.655], [5.451, 1.55, 10.721], [3.948, 2.685, 5.646], [2.984, 4.471, 8.937], [1.074, 7.456, 8.091], [0.328, 6.162, 5.325], [9.141, 1.09, 8.652], [9.542, 6.713, 6.203], [6.715, 0.544, 10.776], [3.537, 4.511, 7.419], [3.004, 3.024, 9.661], [9.83, 10.498, 13.947], [9.855, 5.026, 10.259], [3.166, 1.264, 7.81], [1.465, 8.93, 7.45], [5.413, 9.287, 12.153], [4.853, 6.85, 11.797], [2.218, 7.992, 5.126], [-0.018, 2.587, 11.322], [8.295, 0.458, 14.413], [8.254, 5.712, 6.09], [1.563, 0.816, 9.837], [6.946, 0.243, 7.027], [6.836, 9.98, 12.003], [9.791, 8.893, 22.234], [2.787, 2.395, 20.665], [8.036, 4.799, 22.661], [8.039, 0.985, 21.146], [9.785, 2.398, 20.662], [4.538, 0.985, 21.149], [0.744, 6.145, 13.502], [6.389, 1.341, 17.02], [2.787, 7.643, 20.649], [1.039, 10.037, 22.666], [5.957, 9.364, 17.601], [8.042, 10.042, 22.667], [9.789, 5.116, 20.846], [6.289, 8.894, 22.238], [6.287, 10.37, 20.856], [1.04, 6.231, 21.129], [0.008, 8.837, 16.714], [7.982, 1.275, 19.046], [4.535, 10.041, 22.671], [8.016, 3.759, 18.649], [9.794, 7.644, 20.646], [2.789, 3.649, 22.247], [6.288, 3.652, 22.242], [8.036, 2.356, 22.618], [2.717, 2.616, 18.604], [9.787, 3.65, 22.244], [9.79, 10.37, 20.85], [4.586, 6.791, 18.967], [4.496, 0.153, 17.098], [9.855, 3.445, 14.736], [4.54, 2.354, 22.622], [4.484, 1.214, 18.911], [6.465, 7.668, 18.538], [1.039, 0.984, 21.144], [9.78, 2.556, 18.465], [3.011, 9.271, 17.377], [1.039, 7.595, 22.604], [9.909, 7.644, 18.436], [1.039, 4.793, 22.662], [7.972, 5.131, 17.096], [2.552, 1.425, 16.893], [1.033, 6.404, 18.98], [6.289, 5.117, 20.841], [8.041, 7.601, 22.6], [6.284, 2.396, 20.662], [2.79, 5.114, 20.848], [2.698, 7.527, 18.474], [8.039, 6.234, 21.127], [4.366, 3.167, 14.187], [4.54, 4.798, 22.663], [8.07, 6.404, 18.978], [2.788, 8.892, 22.237], [1.062, 1.228, 19.072], [7.892, 10.469, 17.469], [1.034, 2.35, 22.619], [4.336, 3.776, 18.47], [4.44, 4.379, 12.155], [4.562, 0.812, 15.294], [6.291, 7.647, 20.648], [9.713, 6.224, 17.013], [1.072, 3.667, 18.255], [5.203, 2.144, 12.215], [9.513, 3.594, 16.65], [9.799, 0.906, 17.25], [4.542, 7.6, 22.6], [2.833, 6.156, 17.055], [6.217, 2.733, 18.498], [2.789, 10.368, 20.853], [0.945, 4.743, 15.004], [1.026, 8.938, 18.986], [4.539, 6.233, 21.127], [1.12, 10.284, 17.576], [4.685, 5.368, 17.267], [10.097, 8.616, 14.845], [1.379, 8.468, 11.728], [8.075, 9.856, 15.546], [8.294, 2.03, 14.754], [4.656, 3.244, 12.86], [1.212, 8.02, 13.717], [2.99, 1.902, 14.914], [6.402, 6.467, 16.98], [1.012, 5.273, 17.043], [7.161, 0.358, 13.308], [0.852, 1.83, 14.142], [0.369, 0.763, 13.442], [9.401, 6.939, 14.237], [8.253, 8.876, 18.557], [9.635, 4.702, 13.094], [5.966, 2.415, 15.305]]}, "run_times": ["melt and quench of 2 cells with the learned potential PET-MAD, 64 runs (161 atoms): 2,740 to 5,607 s each on 4 vCPUs (AMD EPYC, Intel Xeon).", "r²SCAN relaxation, 128 runs (161 atoms): 110 to 922 s each on 16 vCPUs (AMD EPYC, Intel Xeon).", "HSE06 single point, 4 runs (161 atoms): 529 to 701 s each on 16 vCPUs (AMD EPYC, Intel Xeon)."]}